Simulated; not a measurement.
{"formula": "RhGeTe", "space_group": "P2_1", "property": "Bader charges", "method": {"name": "r²SCAN, with Bader's analysis of the density", "program": "our DFT code", "known_error": "In our tests on over 100 crystals, our DFT code's and VASP's mean charges of an element differed by 0.01 e in the median, and by about 0.3 e at most, in perchlorates, where our DFT code's match a calculation with all the electrons."}, "notes": ["Sites are numbered by element in the order of the structure's list, and are given only where an element's atoms differ by 0.05 e or more.", "A Bader charge is not an oxidation state: in a salt it's usually smaller, and in an alloy it also counts how the atoms share the space.", "Our own script averages the atoms' charges, and gives any maximum of the density on a bond between two like atoms of a non-metal or metalloid to those atoms.", "The values leave out spin–orbit coupling."], "caution": "The crystal's structure or ground state is in some doubt; see the notes after the results.", "structure": {"cell": {"a": 6.42, "b": 6.388, "c": 6.513, "beta": 115.2}, "sites": [["Rh", "2a", 0.2242, 0, 0.467], ["Rh", "2a", 0.2292, 0.5015, 0.9511], ["Ge", "2a", 0.1473, 0.3466, 0.5775], ["Ge", "2a", 0.3536, 0.8525, 0.8686], ["Te", "2a", 0.1651, 0.1213, 0.0654], ["Te", "2a", 0.3433, 0.6191, 0.3792]], "relaxed_in": "r²SCAN", "starting_structure": "a calculated one from the Alexandria database"}, "values": {"mean_charges_e": {"Rh": -0.4, "Ge": 0.37, "Te": 0.03}, "charges_of_unlike_sites_e": {"Ge1": 0.4, "Ge2": 0.33}, "mean_basin_volumes_Å3": {"Rh": 18.0, "Ge": 17.7, "Te": 24.7}}, "ground_state": {"method": "r²SCAN", "program": "our DFT code", "energy_above_hull_meV_per_atom": 105, "magnetic_order": "none"}, "notes_on_the_results": {"notes": ["The remaining notes are on the crystal's structure and ground state.", "The crystal lies 105 meV per atom above another structure of this formula, one from the Materials Project in space group Pbca.", "In r²SCAN, a gap as narrow as this crystal's is often half the real one, or less."]}, "run_times": {"this_property": ["Our DFT code, r²SCAN single point with Bader charges (12 atoms, 180 k-points): 2.0 min on 4 vCPUs (Intel Xeon)."]}}